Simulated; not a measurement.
{"formula": "ErBi2O4Cl", "space_group": "P4/mmm", "property": "Seebeck coefficient against doping and temperature", "of": {"carriers": "electrons"}, "method": {"name": "Boltzmann equation at a constant relaxation time, on r²SCAN's bands with spin–orbit coupling", "program": "VASP 6.6.1 and BoltzTraP2 26.3.1", "known_error": "In our only tests with gaps over 1 eV in r²SCAN, on three oxides and TiCoSb, whose gaps reach 2.2 eV, it fell short of all 14 measured coefficients, typically by a third."}, "notes": ["The bands are VASP's, with its own PAW files, since our DFT code can't give spin–orbit coupling with the PAW files that we made to hold 4f in the core. So their gap without the coupling can differ from the ground state's.", "BoltzTraP2 interpolated the bands from 214 k-points that symmetry leaves distinct, and misses further points near the edges by about 1 meV.", "Each mass is that of one parabolic band with as many electrons and the same conductivity or Seebeck coefficient.", "The values without an axis are for grains of all orientations side by side.", "While one sign of carrier conducts, the coefficient depends on how the relaxation time changes with energy, and not on its length. The second set of values has scattering in proportion to the density of states, which in doped crystals missed measurements by more, nearly always falling short, and sometimes had the wrong sign.", "The highest power factor is sought among the dopings of 10¹⁷ to 10²¹ per cm³ that give the coefficient the carriers' own sign, and leave the Fermi level within 0.5 eV of the gap.", "Doping only moves the Fermi level in the static crystal's bands, which is crude at 10²¹ per cm³. Phonon drag and polarons are left out, and whether the crystal can be so doped or so heated isn't calculated.", "The remaining notes are on the crystal's structure and ground state.", "Er is calculated as trivalent, with its 4f electrons held in the core, so their moment and levels are left out. Its PAW file is pslibrary's, regenerated with an added f projector that was set by agreement with VASP.", "The gap in r²SCAN is typically 20 to 30% too narrow, by our tests.", "With spin–orbit coupling a gap in r²SCAN is usually too narrow, so it needn't be nearer the real one than the gap without.", "The ground state's values with spin–orbit coupling are our DFT code's without it, plus the changes that VASP finds in r²SCAN, since our DFT code can't add it with our PAW files that hold 4f electrons in the core."], "caution": "Some of these results are doubtful; see the notes after them.", "values": {"net_doping_per_cm3": [1e+18, 1e+19, 1e+20, 1e+21], "seebeck_coefficient_microvolt_per_K": {"300 K": [-346, -163, -46, null], "600 K": [-437, -245, -89, null], "900 K": [-492, -297, -126, null]}, "seebeck_coefficient_with_scattering_by_density_of_states_microvolt_per_K": {"300 K": [-296, -122, -24, null], "600 K": [-385, -195, -50, null], "900 K": [-436, -242, -77, null]}, "seebeck_coefficient_by_axis_microvolt_per_K": {"a": {"300 K": [-347, -163, -47, null], "600 K": [-439, -246, -91, null], "900 K": [-495, -300, -129, null]}, "c": {"300 K": [-345, -161, -43, null], "600 K": [-433, -240, -81, null], "900 K": [-483, -288, -111, null]}}, "conductivity_over_relaxation_time_1e18_per_ohm_m_s": {"300 K": [0.089, 0.87, 7.8, null], "600 K": [0.085, 0.84, 7.6, null], "900 K": [0.08, 0.8, 7.3, null]}, "conductivity_over_relaxation_time_by_axis_1e18_per_ohm_m_s": {"a": {"300 K": [0.1, 1.0, 9.2, null], "600 K": [0.099, 0.98, 9.0, null], "900 K": [0.094, 0.94, 8.8, null]}, "c": {"300 K": [0.06, 0.59, 5.0, null], "600 K": [0.056, 0.55, 4.8, null], "900 K": [0.052, 0.51, 4.5, null]}}, "undoped_seebeck_coefficient_microvolt_per_K": {"900 K": -627}, "undoped_seebeck_coefficient_with_scattering_by_density_of_states_microvolt_per_K": {"900 K": -968}, "undoped_seebeck_coefficient_by_axis_microvolt_per_K": {"a": {"900 K": -662}, "c": {"900 K": -512}}, "undoped_conductivity_over_relaxation_time_1e18_per_ohm_m_s": {"900 K": 0.00015}, "undoped_conductivity_over_relaxation_time_by_axis_1e18_per_ohm_m_s": {"a": {"900 K": 0.00018}, "c": {"900 K": 0.0001}}, "undoped_carriers_of_each_sign_per_cm3": {"900 K": 1600000000000000.0}, "fermi_level_above_the_conduction_band_bottom_eV": {"300 K": [-0.04, 0.04, 0.23, null], "600 K": [-0.13, 0.0, 0.22, null], "900 K": [-0.25, -0.06, 0.2, null]}, "conductivity_mass_in_electron_masses": {"300 K": [0.32, 0.32, 0.36, null], "600 K": [0.33, 0.34, 0.37, null], "900 K": [0.35, 0.35, 0.38, null]}, "seebeck_mass_in_electron_masses": {"300 K": [0.32, 0.32, 0.34, null], "600 K": [0.32, 0.33, 0.34, null], "900 K": [0.33, 0.33, 0.34, null]}, "highest_power_factor_over_relaxation_time_1e10_W_per_m_K2_s": {"300 K": 2.4, "600 K": 6.5, "900 K": 12}, "doping_at_that_power_factor_per_cm3": {"300 K": 2e+19, "600 K": 5e+19, "900 K": 8e+19}, "seebeck_coefficient_at_that_power_factor_microvolt_per_K": {"300 K": -131, "600 K": -132, "900 K": -138}, "gap_of_these_bands_eV": 1.74}, "structure": {"cell": {"a": 3.84, "c": 8.956}, "sites": [["Er", "1a", 0, 0, 0], ["Bi", "2h", 0.5, 0.5, 0.2761], ["O", "4i", 0, 0.5, 0.1513], ["Cl", "1b", 0, 0, 0.5]], "relaxed_in": "r²SCAN", "starting_structure": "a measured one from the Crystallography Open Database"}, "ground_state": {"method": "r²SCAN", "program": "our DFT code", "energy_above_hull_meV_per_atom": 0, "magnetic_order_without_4f_moments": "none"}, "notes_on_the_results": {"notes": ["The bands have a gap of 1.74 eV, against a gap of 1.90 eV without spin–orbit coupling. The 4f electrons of Er are held in the core. That leaves out their moments, which would scatter the carriers, and their levels, which may lie in the gap and trap them.", "Within 0.3 eV of their bottom, the conduction bands have minima at Γ (one valley).", "The undoped values hang on the gap, and the coefficient above all on the assumption that electrons and holes have the same relaxation time. At 900 K they hold only for a perfect crystal, since a real one's defects can outnumber so few carriers. At 900 K the coefficient can be tens of μV/K off, since the sums count no state over 18 kT from the Fermi level. At 300 and 600 K the gap is too wide for the sums to give them.", "A null Seebeck coefficient at one doping is where the Fermi level would lie over 0.5 eV beyond the gap, which wasn't calculated.", "The remaining notes are on the crystal's structure and ground state.", "The ground state's band edges weren't searched for again with spin–orbit coupling, so its gap with that may be too wide."]}, "run_times": {"this_property": ["VASP, r²SCAN single point, 2 runs (8 atoms): 40 s (32 k-points, light settings) and 85 s (144 k-points) on 4 vCPUs (AMD EPYC).", "VASP, r²SCAN single point with band energies (8 atoms, 72 k-points, bands at 84 k-points): 4.2 min on 4 vCPUs (AMD EPYC).", "VASP, r²SCAN+SOC single point with band energies, 3 runs (8 atoms, 72 k-points): from 6.9 min (bands at 40 k-points) to 20 min (bands at 156 k-points) on 16 vCPUs (AMD EPYC), summing to 36 min.", "BoltzTraP2, band interpolation and Boltzmann transport (8 atoms, 5 bands, 214 irreducible k-points): 5 s on 4 vCPUs (AMD EPYC).", "BoltzTraP2, band interpolation and search for valleys (8 atoms, 5 bands, 214 irreducible k-points): 3 s on 4 vCPUs (AMD EPYC).", "Together these used 10 vCPU-hours."]}}